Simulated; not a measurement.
{"formula": "UTa3O10", "space_group": "Fddd", "property": "Bader charges", "method": {"name": "r²SCAN+U (U = 1 eV on uranium), with Bader's analysis of the density", "program": "our DFT code", "known_error": "In our tests on over 100 crystals, our DFT code's and VASP's mean charges of an element differed by 0.01 e in the median, and by about 0.3 e at most, in perchlorates, where our DFT code's match a calculation with all the electrons."}, "notes": ["Sites are numbered by element in the order of the structure's list, and are given only where an element's atoms differ by 0.05 e or more.", "A Bader charge is not an oxidation state: in a salt it's usually smaller, and in an alloy it also counts how the atoms share the space.", "Our own script averages the atoms' charges, and gives any maximum of the density on a bond between two like atoms of a non-metal or metalloid to those atoms.", "The values leave out spin–orbit coupling.", "The remaining notes are on the crystal's structure and ground state.", "The ground state's moments on uranium are the spins alone, without the orbital moments that spin–orbit coupling brings. The real moments on uranium, and their order, may be quite different, or they may vanish.", "In our tests on UO₂, CeO₂ and CeF₃, the gap in r²SCAN+U was about 1 to 3 eV too narrow (against the measured gaps in Chen and Kaltsoyannis, J. Phys. Chem. C 126, 11426, 2022; Lukens et al., Chemical Science, 2023; and Itoh et al., Journal of Luminescence, 2009).", "With spin–orbit coupling a gap in r²SCAN+U is usually too narrow, so it needn't be nearer the real one than the gap without.", "r²SCAN+U can choose the wrong magnetic order, or give one to a crystal that really has none."], "caution": "The crystal's structure or ground state is in some doubt; see the notes after the results.", "values": {"mean_charges_e": {"U": 2.88, "Ta": 3.09, "O": -1.21}, "charges_of_unlike_sites_e": {"O1": -1.27, "O2": -1.09, "O3": -1.18, "O4": -1.27}, "mean_basin_volumes_Å3": {"U": 16.4, "Ta": 9.0, "O": 14.6}}, "structure": {"origin_choice": 2, "cell": {"a": 7.437, "b": 12.886, "c": 15.805}, "sites": [["U", "8a", 0.125, 0.125, 0.125], ["Ta", "8b", 0.125, 0.125, 0.625], ["Ta", "16g", 0.125, 0.125, 0.384], ["O", "16f", 0.125, 0.3285, 0.125], ["O", "16g", 0.125, 0.125, 0.006], ["O", "16g", 0.125, 0.125, 0.501], ["O", "32h", 0.0732, 0.2737, 0.8773]], "relaxed_in": "r²SCAN+U (U = 1 eV on uranium)", "starting_structure": "a calculated one from the Open Quantum Materials Database"}, "ground_state": {"method": "r²SCAN+U", "program": "our DFT code", "energy_above_hull_meV_per_atom": 0, "magnetic_order": "ferromagnetic", "kind_of_order_is_decided_in_this_method": false}, "notes_on_the_results": {"notes": ["The remaining notes are on the crystal's structure and ground state.", "The magnetic order is undecided, since the lowest states are too close to rank with confidence."]}, "run_times": {"this_property": ["Our DFT code, r²SCAN+U single point with Bader charges (28 atoms, 5×5×5 k-mesh, spin-polarised): 66 s on 16 vCPUs (Intel Xeon)."]}}